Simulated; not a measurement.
{"formula": "K2PbHgF6", "space_group": "P4mm", "property": "relaxed structure and formation energy", "method": {"name": "r²SCAN", "program": "dft", "known_error": "On oxides and halides in our tests, it missed measured formation enthalpies by 0.07 eV per atom and volumes by 1% on average. Its competing phases and elements may have used any of our builds. Put on one zero, their energies agreed within 0.13 meV per atom in nine of ten, but about one magnetic run in fifty ended in another state."}, "notes": ["A learned potential took the relaxation's first steps, and DFT finished it. No distortion of lower symmetry was looked for, except any that an order of spins or orbitals brings, so the crystal may be unstable against one.", "The values with spin–orbit coupling rest on a further run, with no atom moved. All the others leave it out. In our tests on four compounds of Pb, formation energies lay 0.12 eV per atom below measured enthalpies on average without the coupling, and 0.03 below with it.", "The hull is built from a list of measured and predicted phases of these elements, in the same method. Most of those were relaxed by a learned potential and then loosely by DFT, which in a few left the potential's cell as it was.", "Without spin–orbit coupling, which lowers free atoms of Tl, Pb, Bi and Po, the cohesive energy is too high.", "A label such as F1 counts that element's sites, in the structure's order.", "The formation energy is relative to bcc K, fcc Pb, solid Hg and F₂ molecules.", "Our list of phases has no other structure of this formula, so none was compared.", "Without spin–orbit coupling, the gap in r²SCAN of a halide of Tl or Pb is typically about 10% too narrow."], "values": {"formation_energy_eV_per_atom": -2.379, "energy_above_hull_meV_per_atom": 75, "cohesive_energy_eV_per_atom": 3.4, "band_gap_eV": 2.16, "gap_is_direct": false, "least_direct_gap_eV": 3.31, "density_g_per_cm3": 5.0, "volume_Å3_per_atom": 19.94, "magnetic_order": "none", "formation_energy_with_spin_orbit_eV_per_atom": -2.339, "band_gap_with_spin_orbit_eV": 2.11, "least_direct_gap_with_spin_orbit_eV": 3.22, "dimensions_of_bonding": 3, "is_polar": true, "nearest_neighbours_Å": {"Hg–F": 2.27, "Pb–F": 2.28, "K–F": 2.74}, "neighbours": {"K": "8 F (4 at 2.74, 2 at 3.22 and 2 at 3.28 Å)", "Pb": "6 F (1 at 2.28, 4 at 2.38 and 1 at 2.55 Å) [PbF₆ octahedron, uneven bonds, angles 77 to 103°]", "Hg": "6 F (4 at 2.27, 1 at 2.28 and 1 at 2.54 Å)", "F1": "2 Pb at 2.28 and 2.55 Å (180° apart) and 4 K at 3.22 Å", "F2": "2 Hg at 2.28 and 2.54 Å (180° apart) and 4 K at 3.28 Å", "F3": "1 Hg at 2.27 Å, 1 Pb at 2.38 Å (Hg–F–Pb 157°) and 2 K at 2.74 Å"}, "shortest_distances_of_other_pairs_Å": {"K–Hg": 3.74, "K–Pb": 3.82}, "lowest_mixture_of_other_formulas": [{"formula": "K2HgF4", "space_group": "Pbam", "share_of_atoms": 0.7, "formation_energy_eV_per_atom": -2.409, "structure_is_by_analogy": true}, {"formula": "PbF2", "space_group": "Fm-3m", "share_of_atoms": 0.3, "formation_energy_eV_per_atom": -2.557, "structure_is_from": "the Materials Project"}], "energy_above_that_mixture_meV_per_atom": 75}, "structure": {"cell": {"a": 6.432, "c": 4.821}, "sites": [["K", "2c", 0.5, 0, 0], ["Pb", "1a", 0, 0, 0.4277], ["Hg", "1b", 0.5, 0.5, 0.3952], ["F", "1a", 0, 0, 0.9557], ["F", "1b", 0.5, 0.5, 0.8686], ["F", "4d", 0.2544, 0.2544, 0.3163]], "relaxed_in": "r²SCAN", "before_relaxation": {"source": "a calculated one from the Alexandria database", "space_group": "P4mm", "cell": {"a": 6.583, "c": 4.845}, "sites": [["K", "2c", 0.5, 0, 0], ["Pb", "1a", 0, 0, 0.4133], ["Hg", "1b", 0.5, 0.5, 0.3909], ["F", "1a", 0, 0, 0.9256], ["F", "1b", 0.5, 0.5, 0.8672], ["F", "4d", 0.2542, 0.2542, 0.3193]]}}, "notes_on_the_results": {"notes": ["Through its 6 F, Pb shares corners with 2 Pb (Pb–F–Pb 180°) and 4 Hg. Through its 6 F, Hg shares corners with 4 Pb and 2 Hg (Hg–F–Hg 180°). That count leaves out K.", "No moments survive from a start with parallel spins.", "The band gap is indirect, from A to X. The least direct gap lies at a point near k = (0.5, 0.3, 0). Here k is in the reciprocal axes of the conventional cell."]}, "run_times": {"relaxation_and_ground_state": ["The learned potential PET-MAD, first guess at the structure, which DFT may not use (10 atoms): 10 s on 4 vCPUs (Intel Xeon).", "r²SCAN single point, 2 runs (10 atoms): 5 s (36 k-points) and 14 s (48 k-points, spin-polarised) on 4 vCPUs.", "r²SCAN relaxation, 2 runs (10 atoms): 13 s (48 k-points, 7 steps) and 16 s (180 k-points, 2 steps) on 4 vCPUs (Intel Xeon).", "r²SCAN single point with band energies, 2 runs (10 atoms, 48 k-points): 9 s (bands at 20 k-points) and 15 s (bands at 56 k-points) on 4 vCPUs.", "r²SCAN+SOC single point with band energies (10 atoms, 36 k-points, bands at 13 k-points): 19 s on 4 vCPUs (Intel Xeon).", "Together these used 6.7 vCPU-minutes."]}}